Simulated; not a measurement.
{"formula": "CaCuO2", "space_group": "P4/mmm", "property": "a calculation that gave no result", "of": {"calculation": "magnetocrystalline anisotropy", "settings": {"functional": "r2SCAN", "self-consistent": true}}, "method": {"name": "magnetocrystalline anisotropy, for the crystal as relaxed in r²SCAN+U (U = 3 eV on Cu)", "program": "dft"}, "notes": ["The remaining notes are on the crystal's structure and ground state.", "In our tests on ten oxides and oxychlorides of divalent Cu, the gap in r²SCAN with a U missed measured ones by 0.4 eV on average, and was from 1.0 too narrow to 0.4 too wide.", "r²SCAN+U can choose the wrong magnetic order, or give one to a crystal that really has none."], "structure": {"cell": {"a": 3.848, "c": 3.155}, "sites": [["Ca", "1a", 0, 0, 0], ["Cu", "1d", 0.5, 0.5, 0.5], ["O", "2e", 0, 0.5, 0.5]], "relaxed_in": "r²SCAN+U (U = 3 eV on Cu)", "starting_structure": "a guess, made by putting other elements into another crystal's structure, and relaxing or resizing it with learned potentials"}, "ground_state": {"method": "r²SCAN+U", "program": "dft", "energy_above_hull_meV_per_atom": 13, "magnetic_order": "antiferromagnetic"}, "notes_on_the_results": {"notes": ["The anisotropy is not settled, since letting the spins cant changes it by more than their canting explains, as where the runs fill the orbitals in different ways. The finest k-mesh has 108 points, with a smearing of 0.05 eV.", "The remaining notes are on the crystal's structure and ground state.", "The crystal's relaxation began in space group Cmme with 8 atoms in the primitive cell, and ended within 0.03 Å of the higher symmetry of space group P4/mmm."]}, "run_times": {"this_calculation": ["r²SCAN single point with force-theorem magnetic anisotropy, stopped by an error (16 atoms, 108 k-points, spin-polarised): 25 s on 16 vCPUs (AMD EPYC).", "r²SCAN single point (16 atoms, 108 k-points, spin-polarised): 30 s on 4 vCPUs (AMD EPYC).", "pymatgen, Ewald sums of magnetic dipoles: 1 s on 4 vCPUs (AMD EPYC).", "r²SCAN+SOC single point, 6 runs (16 atoms, 108 k-points): 59 s to 3.9 min each on 16 vCPUs, summing to 11 min.", "Together these used 3.1 vCPU-hours."]}}